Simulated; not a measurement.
{"formula": "C4H12Cl4FeN", "space_group": "Pma2", "property": "band gap", "method": {"name": "HSE06, without phonons or spin–orbit coupling", "program": "dft", "known_error": "In our tests on 44 magnetic insulators of 3d metals, HSE06 missed the measured gap, mostly an edge of absorption, by 0.7 eV on average, and was usually too wide."}, "notes": ["Excitations within a partly filled d shell can absorb light far below this gap.", "Coordinates of k are in the reciprocal axes of the conventional cell.", "The remaining notes are on the crystal's structure and ground state.", "r²SCAN+rVV10 can choose the wrong magnetic order, or give one to a crystal that really has none."], "structure": {"cell": {"a": 13.862, "b": 6.359, "c": 6.191}, "sites": [["N", "2a", 0, 0, 0.0065], ["H", "4d", 0.035, 0.2227, 0.2472], ["H", "4d", 0.0465, 0.6862, 0.0426], ["H", "4d", 0.0634, 0.1886, 0.7644], ["H", "4d", 0.088, 0.8623, 0.2454], ["H", "4d", 0.1041, 0.9213, 0.7709], ["H", "4d", 0.1437, 0.1037, 0.9717], ["Fe", "2c", 0.25, 0.4296, 0.4133], ["C", "4d", 0.0266, 0.8176, 0.1462], ["C", "4d", 0.0841, 0.0575, 0.8674], ["Cl", "2c", 0.25, 0.0816, 0.4257], ["Cl", "2c", 0.25, 0.5212, 0.0725], ["Cl", "4d", 0.1193, 0.5498, 0.5693]], "relaxed_in": "r²SCAN+rVV10", "starting_structure": "a measured one from the Crystallography Open Database"}, "values": {"band_gap_eV": 3.79, "gap_type": "indirect", "valence_top_at": "Γ", "conduction_bottom_at": "zone-boundary point k = (0.5, 0.5, 0.5)", "least_direct_gap_eV": 3.82, "least_direct_gap_at": "zone-boundary point k = (0, 0.5, 0.5)"}, "ground_state": {"method": "r²SCAN+rVV10", "program": "dft", "energy_above_hull_meV_per_atom": 70, "band_gap_eV": 2.26, "magnetic_order": "antiferromagnetic"}, "notes_on_the_results": {"notes": ["The remaining notes are on the crystal's structure and ground state.", "Its volume ends 8% smaller than in the measured structure from which it began. The calculation leaves out thermal and zero-point expansion."]}, "run_times": {"this_property": ["HSE06 single point with band energies (44 atoms, 18 k-points, bands at 6 k-points, spin-polarised): 71 s on 16 vCPUs (AMD EPYC)."]}}